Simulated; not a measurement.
{"formula": "La2Pt3AgAl4", "space_group": "P-4m2", "property": "plasma frequency and Fermi velocity", "method": {"name": "r²SCAN", "program": "The DFT code and BoltzTraP2 26.3.1", "known_error": "In our tests on 28 metals, its plasma frequencies missed the measured ones by 13% in the median and were mostly too high, most of all in the magnets Fe and FeSn, at 1.7 and 2.6 times the measured."}, "notes": ["BoltzTraP2 interpolated the bands from 660 irreducible k-points. The sums over the Fermi surface are at 300 K, without spin–orbit coupling. The plasma frequency is Drude's, unscreened. All electrons are taken to have one mean free path λ, which isn't calculated. Correlations that make electrons heavier are left out."], "structure": {"cell": {"a": 4.378, "c": 10.386}, "sites": [["La", "2g", 0, 0.5, 0.2546], ["Pt", "1a", 0, 0, 0], ["Pt", "2g", 0, 0.5, 0.6289], ["Ag", "1b", 0.5, 0.5, 0], ["Al", "1c", 0.5, 0.5, 0.5], ["Al", "1d", 0, 0, 0.5], ["Al", "2g", 0, 0.5, 0.8696]], "relaxed_in": "r²SCAN", "starting_structure": "a calculated one from the Alexandria database"}, "values": {"plasma_frequency_eV": 4.23, "rms_fermi_velocity_1e5_m_per_s": 4.44, "resistivity_times_mean_free_path_1e-16_ohm_m2": 13.1, "lowest_plasma_frequency_eV": 2.88, "highest_plasma_frequency_eV": 4.76, "resistivity_times_mean_free_path_along_best_axis_1e-16_ohm_m2": 10.3, "resistivity_times_mean_free_path_along_worst_axis_1e-16_ohm_m2": 28.8}, "ground_state": {"method": "r²SCAN", "program": "dft", "energy_above_hull_meV_per_atom": 22, "magnetic_order": "none"}, "notes_on_the_results": {"notes": ["The plasma frequency is 4.76 eV in the ab plane and 2.88 along c, with a root mean square of 4.23. On their own k-mesh, these sums have 0.69 states per eV and atom at the Fermi level.", "The resistivity times λ is 10.3 × 10⁻¹⁶ Ω m² in the ab plane and 28.8 along c, with a harmonic mean of 13.1."]}, "run_times": {"this_property": ["r²SCAN single point with band energies (10 atoms, 256 k-points, bands at 50 k-points): 26 s on 4 vCPUs (AMD EPYC).", "r²SCAN single point with band energies, 6 runs (10 atoms, 256 k-points): from 13 s (bands at 115 k-points) to 27 s (bands at 660 k-points) on 16 vCPUs (AMD EPYC), summing to 1.8 min.", "BoltzTraP2, band interpolation and Boltzmann transport, 4 runs (10 atoms, 9 bands): from 5 s (50 irreducible k-points) to 8 s (660 irreducible k-points) on 4 vCPUs (AMD EPYC), summing to 23 s.", "Together these used 32 vCPU-minutes."]}}